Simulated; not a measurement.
{"formula": "Rh", "space_group": "Fm-3m", "property": "dilute substitutional solute", "of": {"solute": "Au"}, "method": {"name": "r²SCAN supercell, relaxed in a fixed cell and corrected for its strain", "program": "dft", "known_error": "In pure non-magnetic metals, plain r²SCAN missed 22 measured heats of solution by 0.13 eV on average and up to 0.5, 32 changes of volume by 0.6 Å³ and up to 3.8, with transition metals' the worst, and 18 bindings with a vacancy by 0.07 eV and up to 0.2, and all three heats at saturation were 0.3 to 0.7 eV too high."}, "notes": ["One atom of Au took the place of one of Rh in a supercell of 48 atoms that repeats every 9.3 Å, and the atoms were relaxed in the fixed cell.", "No site between the atoms was calculated. Each relaxation kept its starting symmetry, so a lower form with less would have been missed. Zero-point motion and the entropy of vibrations are left out."], "values": {"replaces": "Rh", "heat_of_solution_from_its_element_eV": 0.74, "heat_of_solution_at_saturation_eV": 0.74, "change_of_volume_Å3_per_solute_atom": 3.6, "strongest_binding_with_a_neighbouring_vacancy_eV": 0.18}, "structure": {"cell": {"a": 3.8}, "sites": [["Rh", "4a", 0, 0, 0]], "relaxed_in": "r²SCAN", "starting_structure": "a measured one from the Crystallography Open Database"}, "ground_state": {"method": "r²SCAN", "program": "dft", "energy_above_hull_meV_per_atom": 0, "magnetic_order": "none"}, "notes_on_the_results": {"notes": ["Its heat of solution is 0.74 eV, counted from fcc Au (space group Fm-3m). None of the compounds of Au that were calculated would form first, so the heat at saturation is the same. The higher that is, the less dissolves.", "Relaxing moves the nearest atoms: 12 Rh by 0.04 Å outwards on average. By the cell's stress and the host's bulk modulus, each atom of Au would swell the crystal by 3.6 Å³, or 26% of a mean atom's volume. For the fixed cell's strain, 0.01 eV has been taken off its energy there. No moment was put on the solute.", "Its binding energy with a vacancy of Rh at 2.69 Å is 0.18 eV, so they attract. There the Au moves 0.09 Å towards the empty site. That is counted from the solute and the vacancy in cells of their own, with every cell corrected for its strain."]}, "run_times": {"this_property": ["Choice of a supercell: 4 s on 16 vCPUs (AMD EPYC).", "r²SCAN single point, 3 runs (1 atom, 12,096 k-points): 37 to 44 s each on 4 vCPUs (AMD EPYC), summing to 2.0 min.", "r²SCAN single point, 6 runs: from 57 s (47 atoms, 3×3×3 k-mesh, spin-polarised) to 4.8 min (47 atoms, 252 k-points) on 16 vCPUs (AMD EPYC), summing to 15 min.", "r²SCAN relaxation in a fixed cell, 6 runs (3×3×3 k-mesh): from 27 s (48 atoms, 4 steps) to 72 s (47 atoms, 5 steps) on 16 vCPUs (AMD EPYC), summing to 4.3 min.", "Together these used 5.4 vCPU-hours.", "Its runs, timed or not, include those on the perfect crystal, but not any shared ones behind its elements' energies and its competing phases."]}}